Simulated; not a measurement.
{"material": "amorphous SiO₂/largely crystalline HfO₂ with an oxide layer of 75% Pa and 25% In", "family": "dipole layers between amorphous silica and largely crystalline hafnia", "design": {"dopant": "In", "codopant": "Pa", "share": 75}, "added_cations_1e14_per_cm2": {"In": 1.81, "Pa": 5.44}, "method": "Learned potentials made this structure. NEP89 quenched the two films, and PET-MAD relaxed them, and then, with every mass set to 25 u, melted the middle of the stack at 5000 K, held it at 3200 K for 4.5 ps, cooled it to 1400 K in 9 ps and then to 100 K, and relaxed it. r²SCAN at 500 eV (PAW, Γ point, dipole correction) then relaxed it for up to 12 steps, towards 0.12 eV/Å. Atoms tagged 0 stayed where the potentials put them, and those tagged 2 moved as one body. The undoped stacks' and crystalline oxides' values were calculated beforehand in the DFT code, with the same PAW files. A threshold shift is the vacuum step of a blank, which is the same stack with a layer of HfO₂, less this stack's.", "check_against_measurements": "This method missed its check: for six elements, differences between mean shifts were 0.32 V off, where 0.25 was allowed and predicting no change gives 0.44. That supports a large change's direction, and not its size. The other quantities are unchecked. No measured shift was compared for In. No measured shift was compared for Pa.", "limits": "There is no silicon channel, gate metal or fixed charge, and the layer was put at the interface by hand. The potentials have no explicit long-range electrostatics. PET-MAD's energies favour large dipoles more than r²SCAN's do, so it probably exaggerates differences between layers. The slab's free faces can set its gap. The melt's height is fixed by an assumed volume for each oxide, which the added thickness mostly repeats.", "note": "This is one small glass. Its step scatters from glass to glass by 0.6 to 1.2 V, depending on the layer, so only the mean of many is a prediction. A state's shares are as the DFT code divides it among the atoms, and another division would give other shares.", "zero_of_the_shifts": "The blank only adds HfO₂ to HfO₂, which should shift nothing, yet its vacuum step lies 0.26 ± 0.05 V from that of the stack with no layer, for an unknown cause. So the zero of these shifts is unsure by about that much, and those from the blank were mostly more negative than the measured ones. This layer's mean shift is negative from the blank and positive from the stack with no layer, so the calculation doesn't show which way it moves a threshold.", "threshold_shift_of_all_cells_V": {"mean": -0.176, "standard_error": 0.06, "cells": 127, "mean_from_the_stack_with_no_layer": 0.085}, "r2SCAN": {"vacuum_step_hafnia_less_silica_eV": -1.642, "slab_gap_eV": 3.195, "highest_filled_state_shares": {"Si": 0.0, "O": 0.94, "Hf": 0.04, "In": 0.01, "Pa": 0.01}, "lowest_empty_state_shares": {"Si": 0.0, "O": 0.1, "Hf": 0.0, "In": 0.0, "Pa": 0.89}, "threshold_shift_V": -0.5, "largest_force_left_eV_per_angstrom": 0.087, "dopants": {"In": {"effective_coordination_number": 4.94, "oxygen_bond_angstrom": 2.158, "share_of_its_oxygens_on_Si": 0.09, "share_of_its_oxygens_on_Hf": 1.0}, "Pa": {"effective_coordination_number": 5.52, "oxygen_bond_angstrom": 2.191, "share_of_its_oxygens_on_Si": 0.46, "share_of_its_oxygens_on_Hf": 0.5}}, "Si_O_Si_bridges": 38, "oxygens_on_one_Si": 20, "O_O_bonds": 0}, "structure_from_the_learned_potentials": {"cell_angstrom": [10.5, 10.5, 30.0], "elements": "Si Si O O O Si O Si Si O O Si O O Si O O O O O O Si O O Si Si Si Si O O O Si O O O O Si O Si O O O O O Si O O O Si O O Si O Si O O Si O O O Si O Si O O O O O Si O Si O Hf O Hf O O O O O O O O O Hf Hf Hf Hf O O O O O O O Hf Hf Hf O O O O O Hf Hf O O O O Hf O Hf O O O Hf O Hf Hf O Hf O O Hf O O O O Hf Hf Hf O Hf O O O O O Hf O Hf O O O O In In O O Pa O O O O O O Pa O O O O Pa O O Pa Pa O O O Pa", "tags": "11010011101110000100101101000010011000100000001101111100010111110011101111111111112121212122211211222122222122221212212212121221212111212111122211111111111111111111111111", "positions_angstrom": [[4.37, 6.331, 16.233], [5.609, 7.45, 9.756], [6.332, 1.3, 5.446], [3.859, 2.563, 18.55], [5.314, 8.679, 8.654], [4.929, 1.329, 6.3], [3.556, 9.373, 12.484], [7.614, 3.655, 10.758], [0.582, 10.461, 12.217], [9.841, 3.925, 7.174], [8.614, 2.78, 11.696], [6.66, 9.243, 12.047], [1.897, 0.723, 11.692], [1.359, 10.039, 5.693], [8.41, 9.022, 7.64], [3.289, 8.158, 5.873], [5.456, 6.79, 6.67], [9.729, 7.392, 10.739], [3.045, 9.826, 7.886], [9.927, 9.384, 7.211], [4.368, 6.49, 10.209], [8.284, 3.799, 7.635], [6.254, 2.749, 10.863], [1.479, 8.561, 15.776], [10.483, 0.13, 6.338], [6.293, 5.278, 12.981], [7.74, 1.018, 6.221], [6.879, 6.454, 7.364], [4.402, 2.863, 6.38], [0.426, 1.409, 7.208], [1.954, 3.446, 11.538], [3.821, 6.833, 6.652], [3.861, 0.31, 5.61], [10.196, 4.74, 11.126], [5.589, 2.167, 15.842], [8.003, 7.577, 7.035], [0.567, 2.962, 7.6], [3.082, 6.84, 8.131], [0.968, 4.048, 10.395], [7.867, 2.301, 7.207], [8.279, 9.181, 9.232], [9.19, 0.723, 5.467], [6.716, 6.516, 8.983], [3.444, 5.372, 6.026], [4.472, 10.071, 8.659], [1.948, 3.514, 7.025], [6.697, 1.493, 13.325], [3.94, 10.449, 10.108], [2.856, 9.693, 6.256], [6.519, 3.933, 13.969], [10.027, 0.862, 13.073], [3.298, 5.742, 9.263], [6.088, 8.006, 11.174], [5.295, 3.517, 15.001], [8.104, 3.951, 9.227], [0.556, 2.949, 9.218], [3.469, 4.04, 6.975], [10.376, 9.929, 10.848], [7.447, 10.14, 7.002], [7.014, 6.48, 13.776], [5.952, 1.502, 11.868], [1.882, 5.317, 9.867], [0.981, 2.468, 15.678], [7.938, 10.226, 19.466], [3.98, 4.497, 8.48], [5.157, 0.792, 7.834], [10.024, 2.902, 16.286], [6.399, 0.101, 11.178], [3.427, 0.217, 11.606], [7.414, 4.981, 6.939], [9.16, 8.894, 10.61], [8.27, 9.023, 11.986], [9.428, 8.92, 18.773], [5.736, 5.593, 20.041], [7.569, 1.612, 20.246], [2.302, 7.885, 20.963], [8.01, 2.752, 18.735], [9.406, 2.244, 20.935], [5.626, 10.451, 17.125], [3.969, 10.456, 15.135], [2.396, 2.844, 20.904], [9.18, 4.608, 13.876], [2.394, 9.572, 24.545], [5.924, 2.686, 20.921], [2.392, 2.888, 23.02], [9.422, 3.93, 17.987], [5.892, 8.136, 23.025], [2.956, 8.935, 14.33], [4.142, 6.733, 22.539], [2.636, 0.363, 20.56], [9.394, 9.568, 24.55], [7.642, 9.255, 22.732], [2.392, 1.512, 24.492], [0.706, 5.041, 17.592], [1.102, 3.302, 14.282], [4.144, 0.222, 24.117], [2.313, 4.018, 18.387], [6.366, 0.155, 15.077], [2.393, 6.762, 24.495], [0.643, 9.255, 22.729], [0.645, 6.734, 22.538], [9.486, 7.831, 20.782], [0.642, 4.005, 22.727], [5.892, 2.888, 23.02], [7.644, 0.221, 24.118], [2.39, 4.32, 24.546], [7.641, 6.735, 22.539], [0.687, 2.899, 18.895], [4.141, 1.484, 22.536], [7.643, 5.472, 24.118], [0.645, 1.483, 22.534], [9.393, 2.887, 23.019], [2.816, 10.37, 17.82], [5.894, 4.316, 24.549], [3.958, 8.134, 18.995], [4.142, 5.472, 24.12], [7.644, 1.483, 22.535], [4.168, 6.652, 20.409], [0.643, 5.471, 24.117], [9.393, 6.758, 24.492], [0.77, 1.564, 20.429], [4.143, 4.006, 22.731], [9.49, 5.333, 19.774], [9.393, 8.137, 23.024], [5.593, 7.211, 16.842], [4.146, 9.258, 22.728], [9.393, 1.507, 24.488], [5.479, 0.37, 19.902], [2.394, 8.138, 23.022], [2.227, 9.325, 19.4], [0.644, 0.222, 24.116], [0.332, 10.236, 19.674], [4.147, 1.796, 20.42], [7.519, 9.013, 15.76], [5.892, 9.566, 24.554], [2.427, 5.462, 19.905], [9.393, 4.318, 24.547], [8.298, 0.891, 15.144], [3.841, 1.157, 16.832], [3.121, 5.858, 17.201], [0.581, 6.499, 20.422], [5.894, 1.506, 24.487], [7.643, 4.006, 22.73], [5.89, 6.757, 24.495], [9.443, 7.532, 14.308], [1.15, 6.872, 16.868], [7.644, 6.363, 20.355], [3.911, 3.194, 14.222], [6.139, 9.371, 13.552], [7.748, 6.944, 15.929], [4.704, 5.317, 12.716], [0.97, 0.863, 15.426], [1.287, 6.074, 13.11], [5.074, 4.896, 15.834], [5.848, 8.074, 20.839], [7.268, 5.042, 11.63], [5.973, 9.119, 18.832], [9.701, 10.218, 17.263], [7.675, 7.721, 18.631], [0.839, 7.781, 18.829], [4.354, 1.446, 12.132], [10.049, 9.697, 15.359], [9.625, 7.716, 16.925], [2.329, 2.755, 16.586], [8.824, 2.529, 13.797], [9.605, 6.249, 12.574], [3.69, 7.126, 14.96], [1.012, 9.344, 13.358], [8.271, 5.171, 16.834], [2.65, 4.53, 13.225]]}, "structure_after_r2SCAN": {"cell_angstrom": [10.5, 10.5, 30.0], "elements": "Si Si O O O Si O Si Si O O Si O O Si O O O O O O Si O O Si Si Si Si O O O Si O O O O Si O Si O O O O O Si O O O Si O O Si O Si O O Si O O O Si O Si O O O O O Si O Si O Hf O Hf O O O O O O O O O Hf Hf Hf Hf O O O O O O O Hf Hf Hf O O O O O Hf Hf O O O O Hf O Hf O O O Hf O Hf Hf O Hf O O Hf O O O O Hf Hf Hf O Hf O O O O O Hf O Hf O O O O In In O O Pa O O O O O O Pa O O O O Pa O O Pa Pa O O O Pa", "tags": "11010011101110000100101101000010011000100000001101111100010111110011101111111111112121212122211211222122222122221212212212121221212111212111122211111111111111111111111111", "positions_angstrom": [[4.59, 6.285, 16.119], [5.607, 7.444, 9.744], [6.332, 1.3, 5.446], [4.088, 2.493, 18.306], [5.314, 8.679, 8.654], [4.929, 1.329, 6.3], [3.65, 9.315, 12.341], [7.666, 3.596, 10.738], [0.674, 10.408, 12.135], [9.841, 3.925, 7.174], [8.685, 2.699, 11.634], [6.736, 9.201, 11.998], [1.972, 0.737, 11.683], [1.359, 10.039, 5.693], [8.41, 9.022, 7.64], [3.289, 8.158, 5.873], [5.456, 6.79, 6.67], [9.781, 7.352, 10.679], [3.045, 9.826, 7.886], [9.927, 9.384, 7.211], [4.359, 6.49, 10.214], [8.284, 3.799, 7.635], [6.287, 2.728, 10.874], [1.667, 8.511, 15.62], [10.483, 0.13, 6.338], [6.455, 5.244, 12.924], [7.74, 1.018, 6.221], [6.879, 6.454, 7.364], [4.402, 2.863, 6.38], [0.426, 1.409, 7.208], [2.16, 3.458, 11.382], [3.821, 6.833, 6.652], [3.861, 0.31, 5.61], [10.298, 4.677, 11.146], [5.782, 2.118, 15.733], [8.003, 7.577, 7.035], [0.567, 2.962, 7.6], [3.082, 6.84, 8.131], [1.046, 4.035, 10.346], [7.867, 2.301, 7.207], [8.279, 9.181, 9.232], [9.19, 0.723, 5.467], [6.716, 6.516, 8.983], [3.444, 5.372, 6.026], [4.472, 10.071, 8.659], [1.948, 3.514, 7.025], [6.846, 1.443, 13.272], [3.986, 10.566, 10.077], [2.856, 9.693, 6.256], [6.693, 3.866, 13.873], [10.124, 0.78, 13.025], [3.301, 5.748, 9.25], [6.131, 7.965, 11.163], [5.498, 3.5, 14.952], [8.104, 3.951, 9.227], [0.556, 2.949, 9.218], [3.469, 4.04, 6.975], [10.454, 9.894, 10.769], [7.447, 10.14, 7.002], [7.204, 6.425, 13.718], [6.027, 1.456, 11.858], [1.852, 5.35, 9.789], [1.169, 2.394, 15.479], [8.144, 10.137, 19.167], [3.98, 4.497, 8.48], [5.157, 0.792, 7.834], [10.198, 2.835, 16.046], [6.454, 0.064, 11.144], [3.499, 0.226, 11.586], [7.414, 4.981, 6.939], [9.224, 8.861, 10.553], [8.348, 8.995, 11.936], [9.657, 8.847, 18.566], [5.937, 5.51, 19.75], [7.775, 1.509, 19.989], [2.533, 7.803, 20.717], [8.215, 2.641, 18.479], [9.622, 2.153, 20.67], [5.77, 10.413, 16.949], [4.1, 10.359, 14.966], [2.625, 2.779, 20.599], [9.324, 4.538, 13.754], [2.631, 9.49, 24.275], [6.149, 2.61, 20.654], [2.629, 2.805, 22.749], [9.634, 3.845, 17.797], [6.128, 8.054, 22.755], [3.124, 8.827, 14.186], [4.379, 6.651, 22.269], [2.853, 0.28, 20.36], [9.63, 9.486, 24.28], [7.878, 9.173, 22.462], [2.628, 1.429, 24.222], [0.933, 4.954, 17.4], [1.296, 3.221, 14.082], [4.381, 0.14, 23.847], [2.516, 3.893, 18.259], [6.583, 0.093, 15.017], [2.629, 6.68, 24.224], [0.879, 9.173, 22.459], [0.882, 6.652, 22.268], [9.72, 7.76, 20.525], [0.879, 3.923, 22.456], [6.129, 2.806, 22.749], [7.88, 0.139, 23.848], [2.627, 4.238, 24.276], [7.877, 6.653, 22.269], [0.865, 2.79, 18.657], [4.378, 1.402, 22.265], [7.88, 5.389, 23.848], [0.882, 1.401, 22.264], [9.629, 2.805, 22.749], [3.051, 10.34, 17.666], [6.13, 4.234, 24.278], [4.193, 8.081, 18.786], [4.379, 5.389, 23.85], [7.88, 1.401, 22.265], [4.377, 6.561, 20.155], [0.88, 5.389, 23.847], [9.63, 6.676, 24.222], [0.983, 1.461, 20.186], [4.38, 3.924, 22.461], [9.704, 5.239, 19.554], [9.629, 8.055, 22.753], [5.781, 7.242, 16.684], [4.382, 9.176, 22.458], [9.629, 1.425, 24.218], [5.737, 0.271, 19.693], [2.63, 8.056, 22.752], [2.446, 9.251, 19.195], [0.88, 0.14, 23.845], [0.551, 10.128, 19.49], [4.385, 1.689, 20.157], [7.774, 8.989, 15.725], [6.129, 9.483, 24.283], [2.63, 5.387, 19.722], [9.63, 4.236, 24.276], [8.488, 0.853, 15.058], [3.959, 1.121, 16.58], [3.357, 5.793, 17.082], [0.813, 6.409, 20.18], [6.13, 1.424, 24.216], [7.88, 3.924, 22.459], [6.126, 6.675, 24.224], [9.6, 7.475, 14.221], [1.383, 6.79, 16.679], [7.849, 6.265, 20.091], [4.052, 3.263, 14.27], [6.253, 9.307, 13.518], [7.961, 6.911, 15.858], [4.872, 5.273, 12.659], [1.214, 0.791, 15.244], [1.441, 6.006, 13.051], [5.405, 4.891, 15.79], [6.082, 7.981, 20.569], [7.402, 5.008, 11.577], [6.177, 9.039, 18.578], [10.036, 10.182, 17.085], [7.892, 7.622, 18.38], [1.078, 7.706, 18.608], [4.444, 1.403, 12.199], [10.235, 9.649, 15.192], [9.867, 7.68, 16.737], [2.472, 2.705, 16.425], [8.936, 2.478, 13.714], [9.754, 6.212, 12.516], [3.874, 7.014, 14.826], [1.124, 9.261, 13.232], [8.491, 5.135, 16.724], [2.82, 4.482, 13.098]]}, "run_times": ["melt and quench of 2 cells with the learned potential PET-MAD, 64 runs (170 atoms): 4,447 to 6,312 s each on 4 vCPUs (AMD EPYC).", "r²SCAN relaxation, 128 runs (170 atoms): 335 to 3,341 s each on 16 vCPUs (AMD EPYC, Intel Xeon).", "HSE06 single point, 4 runs (170 atoms): 583 to 734 s each on 16 vCPUs (AMD EPYC)."]}